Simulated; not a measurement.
{"formula": "SrAl(PO4)2", "space_group": "P-3m1", "property": "phonon spectrum", "method": {"name": "harmonic phonons by finite displacements in r²SCAN", "program": "Our DFT code for the forces and phonopy 4.13 for the dynamical matrices, with our own scripts for the force constants, their interpolation and the sums", "known_error": "In our tests of r²SCAN, 11 of 136 crystals with a measured structure had an imaginary mode, and in 7 crystals whose lowest mode was at 20i to 73i cm⁻¹, VASP's lay within 9 cm⁻¹ of it. Those tests had phonopy's usual interpolation, and not this one, which hasn't been tested against measurement. It's least sure for the softest sound waves, which it can make too stiff or too soft, above all in layers, chains or molecules."}, "notes": ["The force constants are from frozen waves at 4 distinct wavevectors, on a superlattice that is at least 10 Å across. The softest waves were calculated again with more k-points.", "The electrons are smeared by 0.15 eV, which weakens any anomaly that comes from the Fermi surface.", "The zone's boundary is listed only where a wave doubles the cell.", "The k-points can move a metal's low modes far: in our tests a denser mesh raised one by half in one metal, and made a large imaginary one real in another.", "The spectrum is that of this magnetic state, and weak moments that the real metal lacks could hide an instability.", "A negative frequency is an imaginary one.", "The remaining notes are on the crystal's structure and ground state.", "r²SCAN can give a metal moments that are too large, or that the real one lacks, and can choose the wrong order."], "caution": "Some of these results are doubtful; see the notes after them.", "structure": {"cell": {"a": 5.052, "c": 6.795}, "sites": [["Sr", "1a", 0, 0, 0], ["Al", "1b", 0, 0, 0.5], ["P", "2d", "1/3", "2/3", 0.2614], ["O", "2d", "1/3", "2/3", 0.0359], ["O", "6i", 0.1677, 0.8323, 0.3314]], "relaxed_in": "r²SCAN", "starting_structure": "a calculated one from the Alexandria database"}, "values": {"has_imaginary_modes": true, "most_imaginary_frequency_cm-1": -51, "most_imaginary_at": "L", "highest_frequency_cm-1": 1128, "optical_frequencies_at_gamma_cm-1": [-6, 72, 72, 100, 100, 156, 166, 178, 178, 182, 182, 265, 359, 359, 400, 400, 426, 426, 430, 485, 499, 528, 528, 560, 560, 946, 992, 1054, 1054, 1065, 1074, 1074, 1084], "frequencies_at_zone_boundary_cm-1": {"L": [-51, 62, 76, 88, 106, 140, 160, 164, 172, 174, 210, 243, 279, 290, 300, 358, 358, 371, 381, 384, 401, 429, 480, 492, 538, 542, 551, 585, 963, 985, 1013, 1036, 1061, 1080, 1102, 1123], "A": [-37, -37, -16, 42, 42, 102, 102, 112, 137, 156, 162, 162, 215, 215, 250, 362, 362, 401, 401, 424, 424, 430, 471, 515, 517, 517, 564, 564, 948, 995, 1055, 1055, 1060, 1075, 1075, 1095], "M": [-29, 47, 62, 65, 94, 145, 146, 165, 175, 201, 218, 252, 268, 289, 304, 354, 358, 367, 378, 379, 411, 424, 486, 491, 528, 548, 558, 573, 967, 979, 1013, 1034, 1062, 1080, 1098, 1125]}, "dispersion_cm-1": {"(ζ, 0, 0)": {"ζ = 0": [-6, 0, 0, 0, 72, 72, 100, 100, 156, 166, 178, 178, 182, 182, 265, 359, 359, 400, 400, 426, 426, 430, 485, 499, 528, 528, 560, 560, 946, 992, 1054, 1054, 1065, 1074, 1074, 1084], "ζ = 1/4*": [19, 52, 61, 63, 89, 134, 138, 150, 161, 169, 205, 211, 226, 229, 238, 358, 383, 384, 389, 410, 412, 433, 484, 498, 526, 546, 558, 560, 955, 988, 1029, 1047, 1058, 1077, 1086, 1112], "ζ = 1/2": [-29, 47, 62, 65, 94, 145, 146, 165, 175, 201, 218, 252, 268, 289, 304, 354, 358, 367, 378, 379, 411, 424, 486, 491, 528, 548, 558, 573, 967, 979, 1013, 1034, 1062, 1080, 1098, 1125]}, "(ζ, ζ, 0)": {"ζ = 0": [-6, 0, 0, 0, 72, 72, 100, 100, 156, 166, 178, 178, 182, 182, 265, 359, 359, 400, 400, 426, 426, 430, 485, 499, 528, 528, 560, 560, 946, 992, 1054, 1054, 1065, 1074, 1074, 1084], "ζ = 1/3*": [-51, 59, 59, 135, 135, 147, 173, 173, 211, 225, 225, 228, 253, 261, 261, 349, 368, 368, 388, 388, 414, 415, 484, 484, 543, 543, 553, 579, 973, 973, 1018, 1018, 1074, 1074, 1100, 1128], "ζ = 1/2": [-29, 47, 62, 65, 94, 145, 146, 165, 175, 201, 218, 252, 268, 289, 304, 354, 358, 367, 378, 379, 411, 424, 486, 491, 528, 548, 558, 573, 967, 979, 1013, 1034, 1062, 1080, 1098, 1125]}, "(0, 0, ζ)": {"ζ = 0": [-6, 0, 0, 0, 72, 72, 100, 100, 156, 166, 178, 178, 182, 182, 265, 359, 359, 400, 400, 426, 426, 430, 485, 499, 528, 528, 560, 560, 946, 992, 1054, 1054, 1065, 1074, 1074, 1084], "ζ = 1/4*": [-11, -4, -4, 47, 47, 68, 105, 105, 156, 157, 164, 164, 203, 203, 258, 361, 361, 400, 400, 425, 425, 430, 476, 509, 522, 522, 562, 562, 947, 994, 1055, 1055, 1062, 1074, 1074, 1090], "ζ = 1/2": [-37, -37, -16, 42, 42, 102, 102, 112, 137, 156, 162, 162, 215, 215, 250, 362, 362, 401, 401, 424, 424, 430, 471, 515, 517, 517, 564, 564, 948, 995, 1055, 1055, 1060, 1075, 1075, 1095]}}, "density_of_states": {"bin_width_cm-1": 100, "percent_of_modes": [10, 18, 13, 13, 12, 12, 0, 0, 0, 6, 14, 3], "percent_imaginary": 1.5}, "mean_frequency_cm-1": null, "zero_point_energy_meV_per_atom": null, "vibrational_entropy_J_per_K_mol_atoms": null, "isochoric_heat_capacity_J_per_K_mol_atoms": null}, "ground_state": {"method": "r²SCAN", "program": "our DFT code", "energy_above_hull_meV_per_atom": 95, "magnetic_order": "ferromagnetic", "kind_of_order_is_decided_in_this_method": false}, "notes_on_the_results": {"notes": ["For the interpolation, each force constant is shared among its pair's periodic images, with weights that fall as the seventh power of their distance, and the shares are then adjusted to meet Born and Huang's conditions of rotational invariance and zero stress. That leaves the modes at the superlattice's own wavevectors as they were calculated.", "There are imaginary modes at 4 of the 4 wavevectors that were calculated. The lowest calculated mode is 51i cm⁻¹ at L. It has 54% of its kinetic energy on Sr and 45% on O, and moves the atoms mostly perpendicular to c. So in r²SCAN the crystal would distort at 0 K, but that functional can invent such a mode in a magnetic metal. In our test it gave a stable ferromagnet (hcp Co) a mode of about 250i cm⁻¹ in two codes, where PBEsol has a real one at 266 cm⁻¹.", "The sums over the modes don't count as values, since they need every mode to be real. With every imaginary mode, which is 1.5% of all, taken as a real one of the same size, the sums over the zone give a mean frequency of 461 cm⁻¹, a zero-point energy of 85.7 meV per atom, and at 298 K an entropy of 19.5 and a heat capacity of 16.9 J/(K·mol of atoms). The lowest gap in the spectrum runs from 304 to 349 cm⁻¹.", "It's calculated as a metal, without LO–TO splitting, so if the real crystal has a gap, the top of each band of modes may be too low.", "The forces are those of its calculated ferromagnetic order at 0 K.", "The dispersion's lines are in the reciprocal axes of the conventional cell, and run from Γ up to the wave that doubles the primitive cell. A point with * is interpolated, which is least sure for the lowest branches, and can make a real mode imaginary, or an imaginary one real.", "The remaining notes are on the crystal's structure and ground state.", "The magnetic order is undecided, since a rougher run with opposed spins, which are slight within the atomic spheres, ended near or below parallel spins and wasn't followed up.", "The ground state's Fermi level lies about 0.3 eV below a gap of about 6.4 eV, with 1 hole between them for every 12 atoms. The crystal's carriers and moments are those of holes in its anions' p bands. A functional without exact exchange spreads such holes too far, and so can a hybrid on the same symmetric structure. A real crystal would probably trap them, on single anions or in bonds between two, and not be a magnetic metal."]}, "run_times": {"this_property": ["Our DFT code, r²SCAN single point, 84 runs (spin-polarised): from 10 s (12 atoms, 576 k-points) to 4.1 min (24 atoms, 576 k-points) on 16 vCPUs, summing to 2.7 h.", "phonopy, phonon spectrum and thermal properties from given force constants (12 atoms): 2 s on 4 vCPUs (AMD EPYC).", "phonopy, phonon spectrum and thermal properties from given force constants (12 atoms): 4 s on 1 vCPU (Intel Xeon).", "phonopy, phonon density of states from given force constants (12 atoms): 1 s on 1 vCPU (Intel Xeon).", "phonopy, phonon dispersion from given force constants (12 atoms): 1 s on 1 vCPU (Intel Xeon).", "Together these used 44 vCPU-hours."]}}